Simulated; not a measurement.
{"material": "amorphous Si₅₃Y₃₀La₁₇ oxide", "nominal_atomic_percent": {"La": 6.15, "O": 63.83, "Si": 19.17, "Y": 10.85}, "how_its_cells_were_made": "The learned potential PET-MAD-S 1.6 cooled 6 melts of about 100 atoms (starting temperature 3700 to 4200 K) at 81 to 92 K/ps, with its pressure corrected to DFT's, to 45% of their starting temperature, and then to 300 K in a few ps. VASP, in r²SCAN+rVV10 without spin, then relaxed each glass's atoms and volume at 0 K. Springs kept the hot anions from pairing. So fast a quench leaves more disorder than a real glass has, and the composition may really crystallise or unmix.", "cell": "Number 4 of 6. One cell's values scatter about the glass's.", "atoms_in_the_cell": {"La": 7, "O": 65, "Si": 19, "Y": 11}, "structure": {"method": "A learned potential's quench, last relaxed in r²SCAN+rVV10 by our DFT code.", "cubic_cell_side_angstrom": 11.125, "positions_angstrom": {"La": [[10.04, 5.85, 3.17], [3.78, 5.35, 4.99], [4.57, 9.92, 5.91], [9.93, 8.31, 7.67], [2.79, 8.67, 9.45], [10.42, 1.35, 2.47], [6.35, 10.11, 9.93]], "O": [[9.95, 7.17, 10.19], [0.26, 9.31, 9.47], [9.57, 9.37, 5.39], [1.25, 6.01, 2.07], [2.84, 0.15, 5.0], [5.85, 0.3, 0.98], [4.3, 3.04, 5.18], [7.21, 1.17, 9.03], [7.23, 2.36, 1.94], [6.45, 9.08, 7.4], [1.98, 4.18, 3.84], [9.63, 2.13, 0.34], [2.53, 6.25, 9.71], [0.91, 0.73, 0.83], [8.84, 10.18, 2.73], [2.94, 10.27, 2.47], [5.09, 1.54, 3.21], [8.92, 7.48, 1.77], [8.08, 6.86, 7.37], [4.83, 2.67, 0.77], [4.39, 9.43, 10.74], [3.78, 7.67, 1.58], [3.67, 4.93, 7.5], [5.93, 0.8, 5.6], [7.19, 4.9, 2.76], [8.81, 10.25, 9.0], [0.06, 1.52, 6.1], [4.16, 1.65, 9.54], [6.08, 5.42, 5.22], [10.53, 3.94, 9.73], [1.67, 0.91, 9.42], [5.49, 6.66, 7.83], [0.21, 6.42, 7.88], [10.21, 5.62, 5.64], [11.12, 7.92, 3.66], [1.1, 4.12, 6.63], [1.76, 3.77, 1.08], [9.19, 3.1, 6.54], [4.69, 4.68, 9.59], [8.63, 0.53, 6.74], [2.61, 1.94, 7.33], [1.61, 1.5, 3.24], [0.63, 10.32, 3.75], [6.45, 4.12, 7.81], [3.63, 10.63, 8.11], [9.13, 1.18, 4.45], [5.94, 9.65, 3.98], [3.78, 5.16, 2.33], [9.91, 1.44, 8.76], [8.14, 6.63, 4.42], [6.91, 2.98, 4.48], [2.95, 8.16, 4.48], [7.17, 9.09, 0.9], [1.64, 6.38, 5.68], [2.08, 3.73, 9.56], [0.79, 8.87, 6.0], [9.3, 3.49, 3.25], [1.0, 7.94, 0.34], [5.55, 6.86, 3.16], [9.81, 4.9, 0.81], [3.1, 8.15, 7.09], [7.88, 4.07, 10.49], [5.79, 6.1, 0.63], [7.1, 7.76, 9.59], [9.88, 9.52, 0.47]], "Si": [[5.52, 2.08, 4.72], [3.09, 4.87, 9.11], [3.09, 0.97, 8.51], [4.74, 6.39, 1.76], [5.72, 1.72, 1.72], [6.8, 7.62, 8.01], [5.25, 5.1, 8.07], [7.71, 3.38, 3.11], [8.64, 9.08, 1.58], [10.97, 9.17, 4.65], [2.13, 7.93, 5.85], [2.17, 4.7, 2.33], [6.76, 6.05, 3.88], [2.12, 11.12, 3.57], [10.78, 8.43, 10.72], [8.58, 0.61, 8.37], [0.44, 5.58, 6.52], [9.58, 1.67, 5.92], [9.42, 3.64, 10.9]], "Y": [[2.63, 1.97, 0.18], [7.87, 6.37, 0.07], [5.12, 9.55, 1.97], [0.62, 5.49, 10.78], [8.11, 4.92, 6.28], [6.08, 2.85, 9.9], [10.8, 0.24, 10.34], [7.79, 10.54, 4.72], [0.49, 2.69, 8.15], [2.05, 2.35, 5.29], [1.83, 8.24, 2.4]]}}, "density": {"method": "The volume that VASP's r²SCAN+rVV10 gave after the learned potential's quench.", "known_error": "It was 4% from the measured density (root mean square) in 45 oxide glasses and dense films.", "g_per_cm3": 4.25}, "thermal_conductivity": {"method": "Calculated by the harmonic theory of Allen and Feldman, in r²SCAN+rVV10 without spin, by our plane-wave PAW DFT code. That relaxed the cell's atoms again at its volume, to 0.003 eV/Å, and found its force constants by perturbation theory, at 500 eV and Γ. They were interpolated to 4×4×4 wavevectors, with the long-ranged forces of the Born charges. A mode's diffusivity sums its couplings to the others by the heat flux, and we gave that sum's delta function a Gaussian's standard deviation of 1.2 meV, which is four spacings of the lower half of the modes. The modes have Bose–Einstein statistics, and the structure is frozen at every temperature. Anharmonicity, the long free paths of sound waves, any electrons' heat and a film's interfaces are left out.", "known_error": "It usually reads low, and it failed its check on films. For about 55 bulk oxide glasses at room temperature, it gave a median 0.8 of the measured value, and 0.65 to 1.1 for eight in ten. About a quarter of those were measured as diffusivities, which we multiplied by our own heat capacities. For 19 oxide and nitride films the median was 0.8 too, but that range was 0.5 to 1.6, and it predicted the changes between one laboratory's films no better than assuming none. In–Zn and In–Ga–Zn oxides read 0.45 to 0.75, and no oxide of Hf or Zr could be checked. Other temperatures are nearly unchecked, and the cold values can be much lower still, as Si₃N₄'s was at 100 K.", "at_300_k_w_per_m_k": 0.69, "along_x_y_and_z_at_300_k_w_per_m_k": [0.745, 0.668, 0.656], "by_temperature_w_per_m_k": {"100 K": 0.394, "150 K": 0.516, "200 K": 0.595, "250 K": 0.65, "300 K": 0.69, "400 K": 0.743, "500 K": 0.775, "600 K": 0.796}}, "dielectric_response": {"method": "Perturbation theory in r²SCAN+rVV10 by our DFT code, on a shifted 2×2×2 mesh, with the ions' part from the harmonic modes at Γ. One soft mode can dominate that part in a cell.", "known_error": "These weren't themselves checked against measurements. In 356 oxide cells both constants were a median 2% above those of a method in VASP, whose static constant erred by about 25% against measured oxides. That one was 1.6 to 1.8 times too high for five of nine films with much La or Zr, and only 0.4 to 0.6 of the four highest measured constants, those of Nb₂O₅, SrTa₂O₆, LaLuO₃ and a bismuth borate.", "electronic_dielectric_constant": 3.17, "static_dielectric_constant": 12.8, "mean_born_charges_e": {"La": 4.07, "O": -1.99, "Si": 3.15, "Y": 3.74}}, "run_times": ["r²SCAN+rVV10 relaxation, perturbation theory with a field and Allen–Feldman sums in our DFT code (102 atoms): 566 s on 16 vCPUs (AMD EPYC)."]}